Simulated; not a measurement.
{"formula": "Ca6SnO8", "space_group": "Fm-3m", "property": "point defect", "of": {"defect": "Al on Sn's site"}, "method": {"name": "r²SCAN supercell at one k-point, searched from several starting structures in PBEsol, relaxed in VASP, given its energies by single points in our DFT code, corrected for its size, and set against HSE06's band edges", "program": "VASP 6.6.1 for the supercells' structures, with our DFT code for their energies, our DFT code for the band edges and the permittivity, and pydefect 0.10.1 for the correction", "known_error": "Twenty-four acceptors' levels were 0.26 eV from measured ones on average, and mostly too deep, and localised holes were up to 0.8 eV too deep; formation energies were 0.5 eV off for Schottky and Frenkel pairs, nearly all in halides, and a like calculation of neutral oxygen vacancies was 0.8 eV off. All those tests but the oxygen vacancies' had VASP's energies for the supercells, and not our DFT code's. The cells weren't relaxed again in our DFT code, which would usually change the energies only slightly. A capture's relaxation and emission peak are more sensitive to that."}, "notes": ["This Al has no valence electron left to give once the defect's charge is −1, so at +1 the further holes are on the host's atoms. Only the nearest neighbours are listed, so longer bonds may be left out. HSE06 often makes so wide a gap too narrow, by a few tenths of an eV or, in the widest, by over 2 eV, so levels may lie further from one edge or both than is given, and one just inside the true gap may be missed. The edges' error also passes into the formation energies of charged states, and of those with a shallow or localised carrier.", "The remaining notes are on the crystal's structure and ground state.", "The gap in r²SCAN is typically 20 to 30% too narrow, by our tests."], "values": {"host_band_gap_eV": 4.9, "stable_charges": [1, 0, -1], "further_charges_may_be_stable": true, "transition_levels": [{"charges": "+1/0", "above_valence_band_eV": null, "below_conduction_band_eV": null}, {"charges": "0/-1", "above_valence_band_eV": 1.61, "below_conduction_band_eV": 3.29, "kind": "hole localised at the defect"}], "formation_energy_with_fermi_level_at_valence_band_top_eV": {"+1": null, "0": 1.89, "-1": 3.5}, "formation_energy_with_fermi_level_in_mid_gap_eV": 1.04, "growth_for_these_energies": {"favours_the_defect": "most", "chemical_potentials_from_elements_at_0_K_eV": {"Al": -6.8, "Sn": -4.05}, "in_equilibrium_with": ["the phases into which the crystal would decompose, in its place", "O₂ gas at 1000 K and 1 bar", "solid CaO from the Materials Project", "solid Ca₂SnO₄ from the Materials Project", "solid Ca₂Al₂O₅ from the Materials Project"]}, "unpaired_electrons": {"+1": null, "0": 1, "-1": 0}, "capture_of_a_carrier": {"charge_before": 0, "captures": "electron", "zero_phonon_line_eV": 3.3, "relaxation_energy_eV": 1.33, "mean_phonon_energy_meV": 56, "huang_rhys_factor": 23.6, "classical_barrier_to_nonradiative_capture_eV": 0.73, "emission_peak_if_radiative_eV": 1.97, "emission_width_at_300_K_eV": 0.72}}, "structure": {"cell": {"a": 9.521}, "sites": [["Ca", "24d", 0, 0.25, 0.25], ["Sn", "4a", 0, 0, 0], ["O", "8c", 0.25, 0.25, 0.25], ["O", "24e", 0.2208, 0, 0]], "relaxed_in": "r²SCAN", "starting_structure": "a calculated one, made by putting other elements into a structure from the Materials Project or the Crystallography Open Database and relaxing it with the learned potential PET-OMat"}, "ground_state": {"method": "r²SCAN", "program": "our DFT code", "energy_above_hull_meV_per_atom": 14, "magnetic_order": "none"}, "notes_on_the_results": {"notes": ["Charges from +3 to −1 were calculated, in a supercell of 60 atoms whose images lie 9.5 Å apart. There, at one mean-value k-point, away from Γ, VASP relaxed 17 defect structures with PBEsol, and then, with r²SCAN, the best at each charge that the defect held. A relaxation stops, often at its first step in the second functional, once it is predicted to gain under 4 meV more in the first or 8 meV in the second, and that gain is counted. One that runs out of steps may have up to 50 meV left. The size correction (after Kumagai and Oba) uses a static permittivity of 11.1.", "Aligned by the mean electrostatic potential, HSE06's valence-band top lies 0.73 eV below r²SCAN's, and its conduction-band bottom 0.29 eV above r²SCAN's, whose gap is 3.89 eV with the supercell's settings. These values leave out spin–orbit coupling, which hardly changes the ground state's gap. Unless it is said below, a deep level stays put while those edges move, so its depth changes by that edge's shift.", "The formation energies and levels are from single points in our DFT code with r²SCAN, at the same k-point, on the structures that VASP relaxed: the perfect cell's and the defect's at charges of +3, +2, +1, 0 and −1, and also as the trapped hole distorts it. The elements' energies are our DFT code's too, as the chemical potentials are. The structures, the spins, the orbitals that decide which states count and the relaxation that follows a capture are VASP's. So are r²SCAN's own gap and band edges above, and the energy by which the perfect crystal traps a carrier, which therefore compares only roughly with the energies here.", "The level (+1/0) isn't settled, since if the localised hole comes out too deep, it comes out too near the valence band. At the level (0/−1) the hole is localised on a pair of O that were 2.82 Å apart. Its energy is taken from the orbital that it empties, in the distorted cell with that orbital filled, since r²SCAN would spread it out, and moves with the valence-band top from r²SCAN to HSE06.", "At a charge of −1, it has 6 O at 2.00 Å, where Sn had 6 O at 2.10 Å. At a charge of +1, it has 6 O at 1.83 to 1.99 Å, where Sn had 6 O at 2.10 Å, and lies 0.3 Å off the site, and 2 O atoms have moved 0.7 Å off their sites, and two O have formed a bond of 1.54 Å. At a charge of 0 the defect has the localised hole. It is shared by two O, which close from 2.82 to 2.46 Å and hold 46% of its orbital each.", "These energies put the crystal 14 meV per atom above its competing phases of other formulas, which is within the functional's error, so it is taken as level with them, which narrows the chemical potentials' range or fixes them.", "At a charge of 0 the defect can capture an electron from the conduction-band bottom, which frees 3.30 eV. The atoms then move, by 2.0 amu^½ Å in mass-weighted distance, and give 1.33 eV to phonons, so the emission peaks at 1.97 eV. Of that relaxation, 0.42 eV is the correction for the cell's size, mostly for the ions' polarisation beyond it. The motion and its forces are only those within the cell. By the forces that set off that motion, the phonons' mean energy is 56 meV, and so the Huang–Rhys factor is 24. That makes the band 0.64 eV wide at half its height in the cold, and 0.72 eV at 300 K. The two states' parabolas cross 0.73 eV up, which is the classical barrier to capture without light. Any error in HSE06's gap passes into these energies. Stiff modes rule the phonons' mean energy, so the Huang–Rhys factor is a lower bound. In our tests in GaN, this method's emission peaks were 0.15 to 0.9 eV too low.", "A state at a charge of +2 isn't counted, since this method can't put a further, loosely held hole on the same footing as the trapped first one.", "By this method a hole also traps itself in the perfect crystal, by 0.58 eV, so no more than the rest of its depth binds it to the defect.", "O₂ is taken as no richer than at 1000 K and 1 bar, and all else is at 0 K. With the Fermi level less than 1.41 eV below the conduction-band bottom its energy is below zero, so it would form until it had pushed the Fermi level back.", "With two or more holes, this defect may have a lower structure than the search found, since two O atoms can then bond, and not every pair was tried. So the values that this is likeliest to change aren't given, and the others are for the structures that were found."]}, "run_times": {"this_property": ["Our DFT code, r²SCAN single point, 8 runs: from 5 s (15 atoms, 4×4×4 k-mesh) to 53 s (60 atoms, 1 k-point, spin-polarised) on 4 vCPUs (Intel Xeon), summing to 3.7 min.", "Our DFT code, HSE06 single point with band energies (15 atoms, 3×3×3 k-mesh, bands at 1 k-point): 18 s on 16 vCPUs (AMD EPYC).", "Our DFT code, r²SCAN single point with band energies, 2 runs (15 atoms, 5×5×5 k-mesh): 10 s (bands at 4 k-points) and 15 s (bands at 14 k-points) on 4 vCPUs.", "Our DFT code, r²SCAN DFPT Γ-point phonons, permittivity and Born charges with their ground state (15 atoms, 4×4×4 k-mesh, further k-points of its own for the field's response): 35 s on 16 vCPUs (Intel Xeon).", "pydefect, finite-size charge corrections, 24 runs: 2 to 5 s each on 4 vCPUs (AMD EPYC), summing to 71 s.", "Its runs, timed or not, include those on the perfect crystal, and any on an element, but not those behind its hull of competing phases."]}}